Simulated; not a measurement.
{"formula": "CdTe", "space_group": "F-43m", "property": "point defect", "of": {"defect": "Te on Cd's site"}, "method": {"name": "HSE06 supercell at one k-point, with the atoms relaxed from where r²SCAN+rVV10 left them after a search in PBEsol, and corrected for its size, with r²SCAN+rVV10's changes of energy in a larger supercell of 128 atoms", "program": "VASP 6.6.1, with our DFT code for the band gap and the permittivities, and pydefect 0.10.1 for the correction", "known_error": "This sort of defect wasn't checked systematically, but donors' levels deeper than 0.1 eV were 0.3 eV from measured ones on average, and anion vacancies' 0.5 eV; those tests had no larger supercell and no relaxation in the hybrid."}, "notes": ["Charges from +4 to −2 were calculated, in a supercell of 54 atoms whose images lie 13.8 Å apart. There, at one mean-value k-point, away from Γ, VASP relaxed 30 defect structures with PBEsol, and then, with r²SCAN+rVV10, the best at each charge that the defect held. A relaxation stops, often at its first step in the second functional, once it is predicted to gain under 4 meV more in the first or 8 meV in the second, and that gain is counted. One that runs out of steps may have up to 50 meV left. The size correction (after Kumagai and Oba) uses a static permittivity of 10.5.", "The remaining notes are on the crystal's structure and ground state.", "Without spin–orbit coupling, a narrow gap in r²SCAN+rVV10 of a compound of Sb, Te, Hg or Tl can be too wide as well as too narrow.", "With spin–orbit coupling a gap in r²SCAN+rVV10 is usually too narrow, so it needn't be nearer the real one than the gap without."], "caution": "Some of these results are doubtful; see the notes after them.", "structure": {"cell": {"a": 6.52}, "sites": [["Cd", "4a", 0, 0, 0], ["Te", "4c", 0.25, 0.25, 0.25]], "relaxed_in": "r²SCAN+rVV10", "starting_structure": "a measured one from the Crystallography Open Database"}, "values": {"host_band_gap_eV": 1.57, "stable_charges": [2, 1, 0, -2], "further_charges_may_be_stable": true, "transition_levels": [{"charges": "+2/+1", "above_valence_band_eV": 0.27, "below_conduction_band_eV": 1.31}, {"charges": "+1/0", "above_valence_band_eV": 0.49, "below_conduction_band_eV": 1.08}, {"charges": "0/-2", "above_valence_band_eV": 1.45, "below_conduction_band_eV": 0.12}], "capture_of_a_carrier": {"charge_before": 1, "captures": "electron", "zero_phonon_line_eV": 1.08, "relaxation_energy_eV": 0.42, "mean_phonon_energy_meV": 14, "huang_rhys_factor": null, "classical_barrier_to_nonradiative_capture_eV": 0.26, "emission_peak_if_radiative_eV": 0.66, "emission_width_at_300_K_eV": 0.35}}, "ground_state": {"method": "r²SCAN+rVV10", "program": "our DFT code", "energy_above_hull_meV_per_atom": 0, "magnetic_order": "none"}, "notes_on_the_results": {"notes": ["VASP then relaxed the perfect cell and five of the defect's structures in HSE06, on the same lattice but without dispersion forces. The perfect cell's atoms hardly moved. The valence-band top is the perfect cell's highest level, moved by r²SCAN's step from its k-point to the true top, and the gap of 1.6 eV is HSE06's by our DFT code. These values leave out spin–orbit coupling, which narrows the ground state's gap by 0.26 eV.", "With r²SCAN+rVV10, VASP also relaxed the states that are stable or nearly so in a larger supercell, of 128 atoms whose images lie 18.4 Å apart, and corrected them likewise. That changed their energies by +0.06 eV at +2, +0.13 eV at +1, +0.09 eV at 0, +0.28 eV at −1 and +0.29 eV at −2. HSE06 wasn't run in that cell, and its energies at those charges are given the same changes. A still larger cell might move a level by up to as much again, either way.", "As the Fermi level rises through the gap, the defect's charge goes from +2 to +1, then 0, then −2. (+2/+1) lies 0.27 eV above the valence-band top and 1.31 eV below the conduction-band bottom. (+1/0) lies 0.49 eV above the valence-band top and 1.08 eV below the conduction-band bottom. (0/−2) lies 1.45 eV above the valence-band top and 0.12 eV below the conduction-band bottom. It takes more than one electron at once, but there the charge −1 lies 0.06 eV higher, so near that a negative U isn't shown.", "Counting from the valence-band top, the study from r²SCAN+rVV10's energies, in the same gap, has (+2/+1) at 0.15 eV; (+1/0) at 0.48 eV; (0/−1) at 1.32 eV; (−1/−2) at 1.32 eV.", "At a charge of +2, it has 4 Te at 2.84 to 3.00 Å, where Cd had 4 Te at 2.82 Å. At a charge of +1, with one unpaired electron and 86% of the atoms' spin on two Te, it has 4 Te at 2.85 to 3.34 Å, where Cd had 4 Te at 2.82 Å, and lies 0.7 Å off the site. At a charge of 0, it has 3 Te at 2.82 to 2.95 Å, where Cd had 4 Te at 2.82 Å, and lies 1.1 Å off the site. At a charge of −2, it has 2 Cd at 2.90 Å and 2 Te at 2.91 to 3.08 Å, where Cd had 4 Te at 2.82 Å, and lies 1.9 Å off the site, and one Te atom has moved 1.6 Å away from the defect's site.", "The defect's own relaxation in HSE06 gained 0.03 eV at +2, 0.01 eV at +1, 0.01 eV at 0, 0.01 eV at −1 and 0.01 eV at −2.", "At a charge of +1 the defect can capture an electron from the conduction-band bottom, which frees 1.08 eV. The atoms then move, by 17.3 amu^½ Å in mass-weighted distance, and give 0.42 eV to phonons, so the emission peaks at 0.66 eV. Of that relaxation, 0.06 eV is the correction for the cell's size, mostly for the ions' polarisation beyond it. The motion and its forces are only those within the cell. By the forces that set off that motion, the phonons' mean energy is 14 meV, and so the Huang–Rhys factor is 29. That makes the band 0.18 eV wide at half its height in the cold, and 0.35 eV at 300 K. The two states' parabolas cross 0.26 eV up, which is the classical barrier to capture without light. Any error in HSE06's gap passes into these energies. Stiff modes rule the phonons' mean energy, and far softer ones the atoms' motion, so that Huang–Rhys factor can't be trusted. In our one test, HSE06 put the emission of C in GaN 0.6 eV too low.", "That near the valence-band top, and at so high a charge, (+2/+1) may not lie in the gap at all, given the error of the correction for the cell's size. That near the conduction-band bottom, and at so high a charge, (0/−2) may not lie in the gap at all, given the error of the correction for the cell's size.", "Places off the site weren't searched at a charge of +4, and so small an ion may lie lower at one. Only the nearest neighbours are listed, so longer bonds may be left out.", "The charge +1 is stable by only 0.11 eV, which is within this method's error, so it may not be stable at all."]}, "run_times": {"this_property": ["Our DFT code, r²SCAN single point, 2 runs (2 atoms): 2 s (5×5×5 k-mesh) and 3 s (8×8×8 k-mesh) on 4 vCPUs (Intel Xeon 6975P-C).", "Our DFT code, r²SCAN single point with band energies, 3 runs (2 atoms): from 3 s (7×7×7 k-mesh, bands at 4 k-points) to 5 s (5×5×5 k-mesh, bands at 2 k-points) on 4 vCPUs, summing to 12 s.", "Our DFT code, HSE06 single point (2 atoms, 6×6×6 k-mesh): 4 s on 16 vCPUs (AMD EPYC).", "Our DFT code, r²SCAN DFPT Γ-point phonons, permittivity and Born charges with their ground state (2 atoms, 7×7×7 k-mesh, 10×10×10 k-mesh for the density and further k-points of its own for the field's response): 36 s on 4 vCPUs (AMD EPYC).", "pydefect, finite-size charge corrections, 36 runs: 2 to 3 s each on 4 vCPUs, summing to 78 s.", "Its runs, timed or not, include those on the perfect crystal, and the semilocal search for the defect's structures."]}}